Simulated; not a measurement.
{"formula": "KLiPuBr5", "space_group": "C2/c", "property": "magnetic ground state among collinear orders", "method": {"name": "r²SCAN+U (U = 1 eV on Pu)", "program": "dft", "known_error": "Our tests don't give its error for the magnetic order of a compound of Np or Pu, and it can choose the wrong order, or give one to a crystal that really has none."}, "notes": ["The moments are spins alone, and a site's is that within a sphere whose radius is about 0.4 of its atom's shortest bond.", "The values with spin–orbit coupling rest on a further run, with no atom moved and the spins started along c. All the others leave it out. A small change in an actinide's spin doesn't show that the coupling matters little.", "The moments on plutonium are the spins alone, without the orbital moment, which opposes the spin and is usually as large or larger. The real moments on plutonium, and their order, may be quite different, or they may vanish. With five 5f electrons plutonium's real moment is about 1 μB at most, and with six it is zero, so a larger spin here doesn't mean a larger real moment.", "With spin–orbit coupling a gap in r²SCAN+U is usually too narrow, so it needn't be nearer the real one than the gap without."], "caution": "Some of these results are doubtful; see the notes after them.", "values": {"magnetic_order": "ferromagnetic", "kind_of_order_is_decided_in_this_method": false, "net_moment_μB_per_formula_unit": 5.0, "magnetisation_T": 0.2, "site_moments_μB": {"Pu": 4.81}, "with_spin_orbit": {"sizes_of_spin_moments_μB": {"Pu": 4.66}, "net_spin_moment_μB_per_formula_unit": 4.86}, "without_it_on_the_same_k_points": {"sizes_of_spin_moments_μB": {"Pu": 4.81}, "net_spin_moment_μB_per_formula_unit": 5.0}, "list_of_orders": [{"order": "parallel spins", "energy_meV_per_magnetic_atom": 0}, {"order": "spins opposed in none of the Pu–Pu pairs at 5.27 Å and all at 7.84 Å", "energy_meV_per_magnetic_atom": 0.0}, {"order": "spins opposed in none of the Pu–Pu pairs at 5.27 Å and half at 7.84 Å", "energy_meV_per_magnetic_atom": 0.1}, {"order": "spins opposed in half of the Pu–Pu pairs at 5.27 Å and none at 7.84 Å", "energy_meV_per_magnetic_atom": 0.9}, {"order": "spins opposed in all of the Pu–Pu pairs at 5.27 Å and none at 7.84 Å", "energy_meV_per_magnetic_atom": 1.8}]}, "structure": {"cell": {"a": 9.257, "b": 12.662, "c": 10.548, "beta": 112.93}, "sites": [["K", "4e", 0, 0.3605, 0.25], ["Li", "4e", 0, 0.6906, 0.25], ["Pu", "4a", 0, 0, 0], ["Br", "4e", 0, 0.0974, 0.25], ["Br", "8f", 0.1261, 0.1996, 0.6228], ["Br", "8f", 0.1837, 0.4314, 0.9386]], "relaxed_in": "r²SCAN+U (U = 1 eV on Pu)", "starting_structure": "a calculated one from the Alexandria database"}, "ground_state": {"method": "r²SCAN+U", "program": "dft", "energy_above_hull_meV_per_atom": 32}, "notes_on_the_results": {"notes": ["By their coarse meshes of k-points, the list's energies can be several meV off.", "The magnetic order is undecided, since the lowest states are too close to rank with confidence. One of them has opposed spins and no net moment, and the values are for another.", "This is the lowest state found from seven collinear starts. The list's distances and energies, per Pu, are from rougher runs with fewer k-points, on the structure relaxed from parallel spins. With the full k-points, and relaxed only where that promised a gain, the best other state lies within 0.1 meV per Pu of it. In the rougher runs, an opposed order at +1.9 meV per Pu has a gap in r²SCAN+U that is 0.06 eV wider than parallel spins'. The list leaves out further states, from +1.0 up.", "The electrons with a U may settle in several states, and this is the lowest that a search found in this cell."]}}